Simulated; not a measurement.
{"formula": "CoMoTeO6", "space_group": "P2_12_12", "property": "one free layer's structure and bands, and the energy to peel it off the crystal", "method": {"name": "r²SCAN+U+rVV10 (U = 2.3 eV on Co and 2.7 eV on Mo), with HSE06 for the gap that is marked so", "program": "dft", "known_error": "Layers with moments or a Hubbard U are all but untested against measurement, and in our tests of r²SCAN+rVV10 on others its exfoliation energies lay within the wide scatter of measurements for three crystals and 35% under the one measurement for a fourth, the gaps of 11 monolayers were on average a fifth narrower than tunnelling spectra give on a substrate (which itself narrows them), and the ionisation energies of three dichalcogenides were within 0.15 eV of the usual values on a substrate, so that with the narrow gaps their affinities came out 0.4 to 0.6 eV too large, while wide-gap BN's ionisation energy was 1.5 eV too small. Those tests were all without HSE06."}, "notes": ["X lies along the layer's a, and Y along its b.", "The layer's gap and levels depend on the Hubbard U, and on the program: in our tests on three such layers, two programs' gaps differed by 0.03 to 0.5 eV.", "The layer's other figures leave out spin–orbit coupling.", "The free layer keeps the order of spins that it has within the crystal, and no other was tried.", "The shortest contact between the crystal's layers is O–O.", "The layer was relaxed with about 14 Å of vacuum between its images, keeping its symmetry, and wasn't tested for distortions or unstable vibrations. Its cell is converged to about 0.3% by its stress, with any steps made between relaxations in fixed cells.", "The space group and the ground state are the bulk crystal's, as are the sizes of the errors in the later notes, though their warnings about the method hold for the layer too.", "The remaining notes are on the crystal's structure and ground state.", "In our tests on oxides, the gap in r²SCAN with a U missed measured ones by 0.5 eV on average, and was about as often too wide as too narrow.", "r²SCAN+U+rVV10 can choose the wrong magnetic order, or give one to a crystal that really has none."], "caution": "Some of these results are doubtful; see the notes after them.", "values": {"exfoliation_energy_meV_per_Å2": 34.0, "exfoliation_energy_meV_per_atom": 50, "layer_band_gap_eV": 2.82, "layer_gap_is_direct": false, "layer_least_direct_gap_eV": 3.11, "layer_valence_top_at": "Γ", "layer_conduction_bottom_at": "X", "layer_band_gap_hse06_eV": 3.58, "layer_band_gap_with_spin_orbit_eV": 2.81, "layer_ionisation_energy_eV": 7.55, "layer_electron_affinity_eV": 4.73, "layer_magnetic_order": "antiferromagnetic", "layer_thickness_between_outermost_nuclei_Å": 7.5, "layer_strain_when_freed_percent": {"least": -0.6, "greatest": 0.4}, "layer_spacing_in_the_crystal_Å": 8.76, "shortest_contact_between_layers_Å": 2.86}, "structure": {"free_layer": {"layer_group_in_its_standard_setting": "p2_12_12", "cell": {"a": 5.028, "b": 5.238, "gamma": 90.0}, "columns": ["element", "x", "y", "height_Å", "moment_within_its_sphere_μB"], "atoms": [["Co", 0.5, 0.5, -0.217, -2.61], ["Co", 0.0, 0.0, 0.217, 2.61], ["Mo", 0.0, 0.5, -2.719, 0.0], ["Mo", 0.5, 0.0, 2.719, 0.0], ["Te", 0.5, 0.0, -2.186, 0.0], ["Te", 0.0, 0.5, 2.185, 0.0], ["O", 0.1588, 0.7102, -3.748, 0.0], ["O", 0.8412, 0.2898, -3.748, 0.0], ["O", 0.2582, 0.3147, -1.799, -0.01], ["O", 0.7418, 0.6853, -1.799, -0.01], ["O", 0.2796, 0.8197, -0.957, 0.0], ["O", 0.7204, 0.1803, -0.957, 0.0], ["O", 0.2204, 0.3197, 0.957, 0.0], ["O", 0.7796, 0.6803, 0.957, 0.0], ["O", 0.2417, 0.8147, 1.799, 0.01], ["O", 0.7583, 0.1853, 1.799, 0.01], ["O", 0.3412, 0.2102, 3.748, 0.0], ["O", 0.6588, 0.7898, 3.748, 0.0]], "relaxed_in": "r²SCAN+U+rVV10 (U = 2.3 eV on Co and 2.7 eV on Mo)"}, "bulk_crystal": {"cell": {"a": 5.057, "b": 5.219, "c": 8.758}, "sites": [["Co", "2a", 0, 0, 0.0234], ["Mo", "2b", 0, 0.5, 0.6912], ["Te", "2b", 0, 0.5, 0.25], ["O", "4c", 0.1572, 0.711, 0.5722], ["O", "4c", 0.2195, 0.3183, 0.1098], ["O", "4c", 0.2448, 0.8146, 0.2034]], "relaxed_in": "r²SCAN+U+rVV10 (U = 2.3 eV on Co and 2.7 eV on Mo)", "starting_structure": "a measured one from the Crystallography Open Database"}}, "ground_state": {"method": "r²SCAN+U+rVV10", "program": "dft", "energy_above_hull_meV_per_atom": 12, "magnetic_order": "antiferromagnetic"}, "notes_on_the_results": {"notes": ["Where the edges lie is less sure than the gap, since other valleys may come close.", "In HSE06, by the DFT code, at the same positions and without spin–orbit coupling, the layer's gap is 3.58 eV. The crystal's gap in HSE06 is 3.48 eV.", "In the DFT code's r²SCAN+U+rVV10, the layer's gap is 2.81 eV with spin–orbit coupling and 2.82 eV without. The run with the coupling was started with the spins along the layer's normal.", "Its electrons with a Hubbard U keep the orbitals that they fill in the crystal."]}, "run_times": {"this_property": ["r²SCAN+U+rVV10 single point, 9 runs (18 atoms, spin-polarised): from 35 s (100 k-points) to 69 s (25 k-points, cell with vacuum) on 16 vCPUs (AMD EPYC), summing to 7.3 min.", "r²SCAN+U+rVV10 single point (18 atoms, 15 k-points, spin-polarised, cell with vacuum): 1.7 min on 4 vCPUs (AMD EPYC).", "r²SCAN+U+rVV10 relaxation in a fixed cell, 5 runs (18 atoms, 25 k-points, spin-polarised, cell with vacuum): from 1.9 min (4 steps) to 2.8 min (7 steps) on 16 vCPUs (AMD EPYC), summing to 12 min.", "r²SCAN+U+rVV10 single point with band energies, 4 runs (18 atoms, 25 k-points, spin-polarised, cell with vacuum): from 48 s (bands at 11 k-points) to 87 s (bands at 57 k-points) on 16 vCPUs (AMD EPYC), summing to 4.4 min.", "HSE06 single point with band energies (18 atoms, 15 k-points, bands at 6 k-points, spin-polarised, cell with vacuum): 7.7 min on 32 vCPUs (AMD EPYC).", "HSE06 single point with band energies (18 atoms, 32 k-points, bands at 1 k-point, spin-polarised): 2.5 min on 16 vCPUs (AMD EPYC).", "r²SCAN+U+rVV10+SOC single point with band energies (18 atoms, 15 k-points, bands at 16 k-points, cell with vacuum): 2.6 min on 16 vCPUs (AMD EPYC).", "Together these used 12 vCPU-hours."]}}